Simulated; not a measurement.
{"property": "adsorption energy", "adsorbate": "AlMe3", "adsorbate_name": "trimethylaluminium", "adsorbate_formula": "C3H9Al", "surface": "TiN(111), with a full layer of F in the places of the next N", "series": ["Adsorption of the methylaluminium chlorides on TiN(111), with a full layer of F in the places of the next N, changing the number of Cl", "Adsorption of compounds of Al on TiN(111), with a full layer of F in the places of the next N, changing the ligands", "Adsorption of the compounds MMe3 on TiN(111), with a full layer of F in the places of the next N, changing the central atom M", "Adsorption of AlMe3 on TiN(111), changing how the surface is ended"], "definition": "The energy of the slab with one adsorbate, less those of the relaxed clean slab and the free adsorbate, so that a negative one means binding. It has no zero-point, thermal or spin–orbit term.", "method": "Plane-wave PAW DFT, with a dipole correction and Gaussian smearing of 0.2 eV, extrapolated to none. r²SCAN+rVV10 relaxed the slabs at a cutoff of 570 eV with a shifted 2×2 mesh, and their energies are single points with a shifted 3×3 mesh. rev-vdW-DF2 and vdW-DF2 each relaxed the lowest structure and its references again, with no search of its own (so a looser form may be lower in it) and with the slab scaled to its own lattice, at 510 eV (570 for vdW-DF2). The free adsorbate is in a box, at Γ with 0.01 eV of smearing, relaxed from a conformer that the learned potential OrbMol chose. The DFT code's cutoffs are the middle of a smooth edge, and its single points have its search for lower electronic states. The slab's runs have no spin.", "slab": "The slab was cut from the bulk crystal, with 7 atomic layers, of which 4 are Ti. The lowest 3 are held at the bulk's places. A held layer of O covers its back. Its cell has 48 Ti, 36 N, 12 F and 12 O, and one adsorbate on one side, which is 1.08 per nm².", "search": "The learned potential PET-MAD with D3 and another learned potential proposed poses from 240 starts and 48 further moves. DFT took a few steps in 10 trials, and went on to relax 4. The search was for the whole molecule, and didn't look for its reactions, whose products may lie much lower. Starts were put in contact, so a barrier may lie between the gas and a structure here.", "known_errors": "This sort of face wasn't checked against measurements. On others r²SCAN+rVV10 mostly bound small adsorbates too strongly, with mean errors of 23% for atoms, radicals and CO on bare metals, 31% for other molecules there and 41% on bare conducting compounds. Against the RPA on its own structures, on Cu, Ru, Mo and TiN, r²SCAN+rVV10 bound molecules more strongly by 0.42 eV on average (44%, in 38 cases), and atoms and radicals by 0.45 eV (12%, in 17). rev-vdW-DF2 did so by 21% and 13%. In 70 random cases, two searches that were at least as thorough as this one differed by over 0.05 eV in five (by up to 1.2 eV, or about 50%), and in a sixth only one of them found a minimum with the molecule whole. So a lower structure is missed in a few per cent or more. In 25 cases, 1.3 to 2 times the area moved the energy by 0.02 eV on average (1%), and 0.19 at most. On ten metallic faces two more held layers moved CO's and O's energies by 0.06 eV on average (2%), and by 0.13 at most.", "notes": ["The full, ordered layer is an idealised ending.", "The energies count from a single molecule, but its vapour can be largely dimers or larger clusters, from which it would bind less strongly."], "adsorption_energy_eV": {"r²SCAN+rVV10": -0.54, "rev-vdW-DF2": -0.42, "vdW-DF2": -0.48}, "agreement": "The 3 functionals agree on the sign. They span 0.12 eV, or 22% of r²SCAN+rVV10's value.", "the_same_from_half_of_Al2Me6_eV": {"r²SCAN+rVV10": 0.02, "rev-vdW-DF2": 0.02, "vdW-DF2": -0.26}, "log10_of_the_desorption_rate_per_s": {"about": "Only an estimate, which takes the binding energy for the barrier. Its prefactor of 1e16 per second is assumed, and could be off by two or three powers of ten. Each 0.1 eV of error in the energy is about another, and r²SCAN+rVV10 mostly binds too strongly, so the true rate is probably higher, and may lie outside the range. A reaction may come first.", "150 °C": {"r²SCAN+rVV10": 10, "range_over_the_functionals": [10, 11]}, "300 °C": {"r²SCAN+rVV10": 11, "range_over_the_functionals": [11, 12]}}, "in_r²SCAN+rVV10": {"geometry": {"about": "A bond here is a distance within 0.4 Å of the sum of two covalent radii, or 0.3 Å with H, and a partial one within about 0.7 Å.", "binding": "Its Al is near enough to the surface's F for a long or partial bond.", "bonds_to_the_surface": {"adsorbate Al (which had bonds to 3 C) to surface F (which had bonds to 3 Ti)": {"ang": [2.26], "bond_index_ICOBI": [0.18]}}, "height_of_its_lowest_Al_over_the_outermost_F_ang": 2.45, "angles_free_and_adsorbed_deg": {"at its bonded Al": [[120.0, 120.0, 120.0], [117.8, 118.0, 118.3]]}, "largest_move_in_the_slab_but_for_H_ang": {"F": 0.19}, "shortest_distance_to_its_periodic_images_ang": 5.43}, "parts_of_the_energy_eV": {"straining_the_slab": 0.08, "straining_the_adsorbate": 0.09, "between_its_periodic_images_without_the_slab": 0.0, "joining_the_two_in_those_shapes": -0.71}, "rVV10's_term_within_the_whole_eV": -0.36, "bader_charges_e": {"net_on_the_adsorbate's_atoms": 0.05, "at_its_closest_bonds_before_and_after": {"adsorbate Al (which had bonds to 3 C)": [2.35, 2.38], "surface F (which had bonds to 3 Ti)": [-0.79, -0.85]}}, "dipole_of_the_free_adsorbate_debye": 0.0, "work_function_clean_and_covered_eV": [4.33, 4.86], "structure": {"about": "In Å, from the slab's nearest atom, with z along the outward normal.", "cell_ang": [[10.347, 0.0, 0.0], [-5.174, 8.961, 0.0], [0.0, 0.0, 30.0]], "adsorbate": ["Al 0.02 0.00 2.26", "C -1.84 -0.55 2.53", "H -2.06 -0.43 3.60", "H -2.05 -1.60 2.30", "H -2.58 0.06 2.01", "C 0.47 1.88 2.56", "H 0.68 1.99 3.63", "H -0.34 2.58 2.33", "H 1.37 2.23 2.04", "C 1.43 -1.33 2.51", "H 2.43 -0.98 2.25", "H 1.46 -1.57 3.58", "H 1.27 -2.29 2.00"], "nearest_atoms_of_the_slab": ["F 0.00 0.00 0.00", "F -2.63 -1.53 -0.22", "F -0.01 2.96 -0.22", "F 2.58 -1.52 -0.29", "F -0.01 -3.03 -0.19", "F 2.55 1.47 -0.20", "F -2.60 1.47 -0.27", "F 2.54 -4.50 -0.18", "F -5.17 -0.04 -0.18", "F 2.57 4.45 -0.27", "Ti 0.77 -1.48 -1.42", "Ti -1.67 -0.07 -1.42", "Ti 0.82 1.42 -1.43"]}}, "as_the_other_functionals_relaxed_it": {"rev-vdW-DF2": {"lattice_longer_by_percent": 0.1, "binding": "No atom of it is within bonding distance of the surface, and it has no ordinary hydrogen bond.", "distance_from_its_Al_to_F_ang": 2.56}, "vdW-DF2": {"lattice_longer_by_percent": 2.5, "binding": "No atom of it is within bonding distance of the surface, and it has no ordinary hydrogen bond.", "distance_from_its_Al_to_F_ang": 2.63}}, "orbital_levels_from_the_vacuum_eV": {"about": "An empty level within 1.2 eV of the vacuum is left out.", "r²SCAN+rVV10": {"free_adsorbate": {"highest_filled": -6.51}}}, "runs_below": "They are those on the slab with its adsorbate, and any that ran out of memory. The references' had like inputs, and are left out with their warnings. The first steps were stopped after six on purpose, which the DFT code can call a failure.", "run_times": ["relaxations with a learned potential, and not DFT (121 atoms): 32 s on one shared H100.", "search for poses with the learned potential PET-MAD-S 1.6.0 and D3 (121 atoms): 1,199 s on 16 vCPUs (AMD EPYC).", "r²SCAN+rVV10 first steps from several poses in the DFT code, 3 runs (121 atoms): 612 to 1,284 s each on 8 vCPUs (AMD EPYC).", "r²SCAN+rVV10 relaxation, 4 runs (121 atoms): 127 to 1,074 s each on 8 vCPUs (AMD EPYC).", "run in the DFT code that needed more memory, 3 runs: 50 to 920 s each on 8 vCPUs (AMD EPYC).", "r²SCAN+rVV10 single point (121 atoms): 578 s on 16 vCPUs (AMD EPYC).", "r²SCAN+rVV10 single point (121 atoms): 919 s on 8 vCPUs (AMD EPYC).", "rev-vdW-DF2 relaxation (121 atoms): 673 s on 8 vCPUs (AMD EPYC).", "rev-vdW-DF2 single point (121 atoms): 166 s on 8 vCPUs (AMD EPYC).", "vdW-DF2 relaxation (121 atoms): 903 s on 8 vCPUs (AMD EPYC).", "vdW-DF2 single point (121 atoms): 231 s on 8 vCPUs (AMD EPYC)."]}